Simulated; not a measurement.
{"formula": "MgTi2O4", "space_group": "I4_1/a", "property": "vacancy", "of": {"defect": "Ti vacancy", "charge": 0}, "method": {"name": "r²SCAN+U (U = 1.4 eV on Ti) supercell, relaxed in a fixed cell", "program": "dft", "known_error": ""}, "notes": ["Those differ slightly, which adds to the error of any difference between the runs, and can by itself fail a check.", "Only the neutral defect was calculated, though in a crystal with a gap a charged one may cost less.", "The remaining notes are on the crystal's structure and ground state.", "r²SCAN+U can choose the wrong magnetic order, or give one to a crystal that really has none.", "A U can give moments to a compound with one d electron that really has none, as it does the metal SrVO₃, and VO₂, whose ions really pair.", "With a U, an order of the d orbitals can distort a crystal far more than it really does."], "values": {"formation_energy_with_its_atom_put_in_its_element_eV": null, "element_as": null, "change_of_net_moment_muB": null}, "structure": {"origin_choice": 2, "cell": {"a": 6.039, "c": 8.625}, "sites": [["Mg", "4a", 0, 0.25, 0.125], ["Ti", "8d", 0, 0, 0.5], ["O", "16f", 0.0117, 0.0211, 0.7442]], "relaxed_in": "r²SCAN+U (U = 1.4 eV on Ti)", "starting_structure": "a calculated one from the Materials Project"}, "ground_state": {"method": "r²SCAN+U", "program": "dft", "energy_above_hull_meV_per_atom": 0, "magnetic_order": "antiferromagnetic"}, "notes_on_the_results": {"notes": ["Its energy isn't settled. It changes how the orbitals are filled over 5.2 Å away, so the supercell has left the crystal's state. In a supercell of 112 atoms that repeats every 12.1 Å, the calculation gave 2.22 eV for the vacancy on Ti, against Ti's fitted energy. A lone vacancy's energy in this crystal may be very different, so nothing here counts as a value. A learned potential (PET-OMat) finds the crystal itself ready to distort, which may be its own error, so DFT started from the undistorted crystal. There was no general search for other minima, and one may be lower. Five further starting structures for DFT, on one of the sites, had a new bond or two between the vacancy's anions, or one anion moved into the empty site. Those gave no clearly lower form.", "The remaining notes are on the crystal's structure and ground state.", "The crystal's relaxation began in space group Fd-3m with 14 atoms in the primitive cell, and didn't keep that symmetry."]}, "run_times": {"this_property": ["The learned potential PET-OMat, relaxations of a supercell with a vacancy (111 atoms, 4 defect positions): 2.1 min on 16 vCPUs (AMD EPYC).", "r²SCAN+U relaxation in a fixed cell, 22 runs (12 k-points, spin-polarised): from 16 min (112 atoms, 9 steps) to 51 min (111 atoms, 35 steps) on 16 vCPUs (AMD EPYC), summing to 10 h.", "r²SCAN+U single point, 12 runs (spin-polarised): from 16 s (28 atoms, 48 k-points) to 6.1 min (111 atoms, 3×3×3 k-mesh) on 16 vCPUs (AMD EPYC), summing to 50 min.", "r²SCAN+U relaxation in a fixed cell (111 atoms, 12 k-points, spin-polarised, 12 steps): 1.8 h on 16 vCPUs (AMD EPYC).", "r²SCAN+U relaxation in a fixed cell, with its SCF unconverged, 5 runs (111 atoms, 12 k-points, spin-polarised): from 30 min to 76 min (2 steps) on 16 vCPUs (AMD EPYC), summing to 3.7 h.", "r²SCAN+U relaxation in a fixed cell, unfinished (111 atoms, 12 k-points, spin-polarised): 5.0 h on 16 vCPUs (AMD EPYC).", "r²SCAN+U relaxation in a fixed cell, 3 runs (111 atoms, 12 k-points, spin-polarised): from 23 min (25 steps) to 28 min (20 steps) on 16 vCPUs (AMD EPYC), summing to 79 min.", "r²SCAN+U relaxation in a fixed cell, unfinished, 2 runs (111 atoms, 12 k-points, spin-polarised): 5.0 h each on 32 vCPUs (AMD EPYC).", "r²SCAN+U single point, 2 runs (111 atoms, 3×3×3 k-mesh, spin-polarised): 4.9 to 5.0 min each on 16 vCPUs (AMD EPYC).", "Together these used 693 vCPU-hours.", "Its runs, timed or not, include those on the perfect crystal, but not any shared ones behind its element's energy."]}}